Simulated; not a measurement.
{"formula": "Ba3Fe2TeO9", "space_group": "P6_3mc", "property": "band gap and magnetic moments under pressure", "method": {"name": "r²SCAN+U (U = 2.5 eV on Fe), from cells of slightly less and more volume with the shape and atoms relaxed, at 0 K", "program": "dft", "known_error": "In our tests of r²SCAN on nine mostly stiff crystals without moments, the gap's dE/d ln V was on average 1.0 eV from the measured one and its dE/dP 7 meV per GPa, though a soft crystal's error per GPa can be many times that, and those tests say nothing of a magnet's slopes."}, "notes": ["The slopes leave out spin–orbit coupling, which can change them.", "The remaining notes are on the crystal's structure and ground state.", "In our tests on oxides, the gap in r²SCAN with a U missed measured ones by 0.5 eV on average, and was about as often too wide as too narrow.", "r²SCAN+U can choose the wrong magnetic order, or give one to a crystal that really has none."], "values": {"gap_slope_with_pressure_meV_per_GPa": 17.2, "gap_slope_with_log_volume_eV": -2.11, "least_direct_gap_slope_with_log_volume_eV": -2.11, "log_moment_slope_with_log_volume": 0.02, "hydrostatic_bulk_modulus_GPa": 122}, "structure": {"cell": {"a": 5.783, "c": 14.256}, "sites": [["Ba", "2a", 0, 0, 0], ["Ba", "2b", "1/3", "2/3", 0.1522], ["Ba", "2b", "1/3", "2/3", 0.8367], ["Fe", "2a", 0, 0, 0.2383], ["Fe", "2b", "1/3", "2/3", 0.6057], ["Te", "2b", "1/3", "2/3", 0.4072], ["O", "6c", 0.1647, 0.8353, 0.668], ["O", "6c", 0.173, 0.827, 0.3327], ["O", "6c", 0.4844, 0.5156, 0.4927]], "relaxed_in": "r²SCAN+U (U = 2.5 eV on Fe)", "starting_structure": "a calculated one from the Materials Project"}, "ground_state": {"method": "r²SCAN+U", "program": "dft", "energy_above_hull_meV_per_atom": 0, "band_gap_eV": 2.84, "band_gap_with_spin_orbit_eV": 2.83, "magnetic_order": "antiferromagnetic"}, "notes_on_the_results": {"notes": ["With 2% less and more volume (steps of 0.02 in ln V), and the shape and atoms relaxed, in the same magnetic order, the pressure changes by +2.58 and −2.31 GPa, which is a bulk modulus of 122 GPa. Each 1% of volume changes a by 0.34% and c by 0.32%.", "The r²SCAN+U gap changes by +38 meV when squeezed and by −46 meV when stretched, so dE/d ln V is −2.11 eV and dE/dP is 17.2 meV per GPa.", "The gap stays direct, so the least direct gap has nearly the same slope.", "The integral of the spin density's size, which is 0.60 μB per atom, changes by −0.04% when squeezed and by +0.02% when stretched, so d ln m/d ln V is 0.02."]}, "run_times": {"this_property": ["r²SCAN+U relaxation in a fixed cell, 5 runs (30 atoms, 147 k-points, spin-polarised): from 61 s (4 steps) to 87 s (5 steps) on 16 vCPUs (AMD EPYC), summing to 6.2 min.", "r²SCAN+U single point with band energies, 3 runs (30 atoms, 147 k-points, bands at 21 k-points, spin-polarised): 39 to 46 s each on 16 vCPUs (AMD EPYC), summing to 2.1 min.", "Together these used 2.2 vCPU-hours."]}}